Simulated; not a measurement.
{"formula": "Hf5Fe4Ag", "space_group": "P4/mmm", "property": "Bader charges", "method": {"name": "r²SCAN, with Bader's analysis of the density", "program": "our DFT code", "known_error": "In our tests on over 100 crystals, our DFT code's and VASP's mean charges of an element differed by 0.01 e in the median, and by about 0.3 e at most, in perchlorates, where our DFT code's match a calculation with all the electrons."}, "notes": ["A Bader charge is not an oxidation state: in a salt it's usually smaller, and in an alloy it also counts how the atoms share the space.", "Our own script averages the atoms' charges, and gives any maximum of the density on a bond between two like atoms of a non-metal or metalloid to those atoms.", "Electrons between the atoms, as in an electride, count as an atom's unless the density has a maximum there.", "The values leave out spin–orbit coupling.", "The remaining notes are on the crystal's structure and ground state.", "r²SCAN puts the magnetic metals Cr, Fe and Co too low in energy beside many of their compounds, so one that has been made can seem unstable, most of all where that element is among its competing phases.", "r²SCAN can give a metal moments that are too large, or that the real one lacks, and can choose the wrong order."], "caution": "The crystal's structure or ground state is in some doubt; see the notes after the results.", "structure": {"cell": {"a": 3.154, "c": 16.455}, "sites": [["Hf", "1a", 0, 0, 0], ["Hf", "2g", 0, 0, 0.1885], ["Hf", "2g", 0, 0, 0.3774], ["Fe", "2h", 0.5, 0.5, 0.0948], ["Fe", "2h", 0.5, 0.5, 0.2871], ["Ag", "1d", 0.5, 0.5, 0.5]], "relaxed_in": "r²SCAN", "starting_structure": "a calculated one from the Alexandria database"}, "values": {"mean_charges_e": {"Hf": 1.26, "Fe": -1.32, "Ag": -1.06}, "mean_basin_volumes_Å3": {"Hf": 14.5, "Fe": 17.3, "Ag": 22.4}}, "ground_state": {"method": "r²SCAN", "program": "our DFT code", "energy_above_hull_meV_per_atom": 83, "magnetic_order": "antiferromagnetic", "kind_of_order_is_decided_in_this_method": false}, "notes_on_the_results": {"notes": ["The remaining notes are on the crystal's structure and ground state.", "The magnetic order is undecided, since the lowest states are too close to rank with confidence."]}, "run_times": {"this_property": ["Our DFT code, r²SCAN single point with Bader charges, with its SCF unconverged (10 atoms, 512 k-points, spin-polarised): 13 min on 4 vCPUs (AMD EPYC).", "Our DFT code, r²SCAN single point with Bader charges (10 atoms, 512 k-points, spin-polarised): 3.1 min on 16 vCPUs (AMD EPYC).", "Together these used 1.7 vCPU-hours."]}}